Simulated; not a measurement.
{"formula": "La3Mg2Pd2Si4", "space_group": "Immm", "property": "optical response and colour of a metal", "method": {"name": "r²SCAN", "program": "dft", "known_error": "In our tests on 21 metals, its reflectance near 633 nm missed the measured one by 4 percentage points in the median, but by 19 to 28 in copper, TiN and AuAl₂, and in an earlier test by 38 in VN."}, "notes": ["The spectrum is that of independent particles, without local fields or spin–orbit coupling. The free electrons' damping isn't calculated, but taken as 0.1 eV. The transitions between bands are smeared by 0.1 eV, and their lifetimes, which would smooth peaks and dips, are left out.", "A reflectance is a flat surface's at normal incidence, and the colour is that of its mirror reflection in daylight. They and ε are means over polarisations. The film is free-standing and has that mean ε, and the sunlight is AM1.5G. The sphere is far smaller than the wavelength, and a value for a range is a mean over photon energy.", "r²SCAN misplaces the f levels of La, so the transitions from or to them are unreliable.", "The lowest plasmon is taken as the first energy at which ε₁ rises through zero with an ε₂ under 2, or under 5 if that zero is sharp. The strongest peak of energy loss can lie far higher. Over 8 eV ε₁ often grazes zero, so the plasmon can be many eV wide, and another zero could have counted. Its energy hasn't been tested against measurement."], "structure": {"cell": {"a": 4.304, "b": 4.309, "c": 26.188}, "sites": [["La", "2a", 0, 0, 0], ["La", "4j", 0.5, 0, 0.3611], ["Mg", "4i", 0, 0, 0.2497], ["Pd", "4j", 0.5, 0, 0.0909], ["Si", "4i", 0, 0, 0.4541], ["Si", "4j", 0.5, 0, 0.1848]], "relaxed_in": "r²SCAN", "starting_structure": "a calculated one from the Open Quantum Materials Database"}, "values": {"unscreened_plasma_energy_of_free_electrons_eV": 2.47, "least_unscreened_plasma_energy_over_polarisations_eV": 1.92, "polarisation_of_plasmon_and_onset": "along b", "lowest_plasmon_eV": 13.42, "interband_onset_eV": null, "reflectance_percent": {"450 nm": 49, "550 nm": 50, "633 nm": 49, "650 nm": 48}, "permittivity_at_633_nm": {"ε1": 5.4, "ε2": 19}, "interband_ε2": {"0.5 eV": 32, "0.75 eV": 33, "1 eV": 23, "1.25 eV": 21, "1.5 eV": 21, "2 eV": 19, "3 eV": 13, "5 eV": 8.4}, "colour_CIELAB": {"L*": 76, "a*": 0, "b*": 0, "C*": 0}, "sunlight_absorbed_by_an_opaque_piece_percent": 49, "daylight_through_a_10_nm_film_percent": 25, "width_of_hyperbolic_range_eV": 0.0, "absorption_of_a_small_sphere_in_water_um2_per_um3": {"400 to 700 nm": 15, "700 to 1350 nm": 5.6}, "mean_interband_ε2_from_800_to_2500_nm": 25}, "ground_state": {"method": "r²SCAN", "program": "dft", "energy_above_hull_meV_per_atom": 18, "magnetic_order": "none"}, "notes_on_the_results": {"notes": ["The free electrons' plasma energy is 2.47 eV (2.4 along a, 2.9 along b and 1.9 along c). The plasmon is given for light polarised along b, where the crystal conducts best. That polarisation's ε₁ first rises through zero at 0.56 eV, but with an ε₂ of 29 that is too damped to count as a plasmon. The lowest zero that is sharp, or has little loss, is the plasmon at 13.42 eV.", "For light polarised along b, the ε₂ of the transitions between bands is already over 1 at 0.3 eV, the lowest energy that is looked at, so no onset is given. A clear window, in which it stays under 1 just above the plasmon, is looked for only where the plasmon lies under 5 eV.", "At 633 nm, by axis, ε is 6.8 + 20i along a, 6.7 + 13i along b and 2.5 + 26i along c. Depending on the polarisation, it reflects 49% along a, 41% along b and 56% along c, a contrast of 15 points.", "The absorption of a small sphere of it in water has no strong, clear peak between 0.5 and 5 eV, but rises to 60 μm² per μm³ by 5 eV. The sphere's plasmon needs ε₁ near −3.5 and a small ε₂.", "From 2.03 eV to 4.98 eV, ε₁ is negative for one polarisation and positive for another, and that is the widest of several such stretches. But to count as hyperbolic it has to be larger in size than ε₂ in both, and no such range is 0.05 eV wide. Within that stretch it comes nearest at 2.66 eV, where ε is 3.5 + 16i along a, 2.2 + 15i along b and −3.3 + 15i along c."]}, "run_times": {"this_property": ["r²SCAN single point with independent-particle optics (11 atoms, 240 k-points, 169 bands, k·p interpolation between the k-points): 3.2 min on 4 vCPUs (AMD EPYC)."]}}